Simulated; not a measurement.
{"formula": "Ca6RuSb2", "space_group": "P-62m", "property": "Mössbauer parameters", "of": {"nucleus": "99Ru"}, "method": {"name": "r²SCAN+rVV10", "program": "dft", "known_error": "In our tests its isomer shifts missed 11 measured ones by 0.06 mm/s on average, of a range of 1.9."}, "notes": ["The parameters are for atoms at rest. Velocities are for the γ ray of 89.4 keV. The coupling is eQVzz, for the excited level's tabulated quadrupole moment Q of +231 mb (Stone, IAEA, INDC(NDS)-0833, 2021).", "The hyperfine field rests on the calculated magnetic order, leaves out its orbital and dipolar parts, which can be as large, and isn't given as a value. In our tests on two oxides, with parallel spins, it was 0.9 and 2.9 times the measured one.", "The isomer shift is against Ru metal, from the density at the nucleus by a straight line that is fitted to the measured shifts of 11 sites. Four of those are complex ions, which we calculated in salts of our own choice. We haven't compared this nucleus's calculated couplings with measured ones.", "Spin–orbit coupling is left out, which can move the gradients at and beside Sb. In our tests it moved some heavy elements' by next to nothing, and Bi's in Bi₂Se₃ by over half.", "The gradients are those of the magnetic state, whose order, uneven filling of the orbitals or slight distortion can give a site a gradient or an asymmetry that the structure's symmetry forbids.", "The remaining notes are on the crystal's structure and ground state.", "The magnetic orders were compared without spin–orbit coupling, which is strong on Ru, and can change which is lowest.", "r²SCAN+rVV10 can give a metal moments that are too large, or that the real one lacks, and can choose the wrong order."], "values": {"sites": {"Ru": {"isomer_shift_mm_per_s": -0.12, "quadrupole_coupling_mm_per_s": 0.61, "Vzz_1e21_V_per_m2": 7.92, "asymmetry": 0, "Vzz_axis": "along c", "contact_hyperfine_field_T": null}}}, "structure": {"cell": {"a": 8.199, "c": 4.437}, "sites": [["Ca", "3f", 0.4072, 0, 0], ["Ca", "3g", 0.7601, 0, 0.5], ["Ru", "1a", 0, 0, 0], ["Sb", "2d", "1/3", "2/3", 0.5]], "relaxed_in": "r²SCAN+rVV10", "starting_structure": "a calculated one from the Alexandria database"}, "ground_state": {"method": "r²SCAN+rVV10", "program": "dft", "energy_above_hull_meV_per_atom": 79, "magnetic_order": "antiferromagnetic"}, "notes_on_the_results": {"notes": ["At Ru the calculation gives a contact hyperfine field of size 16.4 T.", "By Löwdin's projections, Ru's d orbitals hold 7.81 electrons, and dxy + dx²−y² − (dxz + dyz)/2 − dz² is −0.08, with z along the axis of Vzz. These counts move charge from anions to cations, so they compare only between sites with like neighbours, and to about 0.03 electron. A positive imbalance makes Vzz more positive, but uneven p orbitals, which aren't counted, often outweigh it."]}, "run_times": {"this_property": ["r²SCAN+rVV10 single point with electric field gradients, 2 runs (18 atoms, spin-polarised): 1.9 min (6×6×6 k-mesh) and 2.3 min (448 k-points) on 16 vCPUs (AMD EPYC).", "r²SCAN+rVV10 single point (18 atoms, 6×6×6 k-mesh, spin-polarised): 2.2 min on 16 vCPUs (AMD EPYC).", "Together these used 1.7 vCPU-hours."]}}